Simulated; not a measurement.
{"formula": "Hf4MnIr2", "space_group": "R-3m", "property": "Bader charges", "method": {"name": "r²SCAN, with Bader's analysis of the density", "program": "our DFT code", "known_error": "In our tests on over 100 crystals, our DFT code's and VASP's mean charges of an element differed by 0.01 e in the median, and by about 0.3 e at most, in perchlorates, where our DFT code's match a calculation with all the electrons."}, "notes": ["A Bader charge is not an oxidation state: in a salt it's usually smaller, and in an alloy it also counts how the atoms share the space.", "Our own script averages the atoms' charges, and gives any maximum of the density on a bond between two like atoms of a non-metal or metalloid to those atoms.", "Electrons between the atoms, as in an electride, count as an atom's unless the density has a maximum there.", "The values leave out spin–orbit coupling."], "structure": {"cell": {"a": 4.525, "c": 22.096}, "sites": [["Hf", "6c", 0, 0, 0.1251], ["Hf", "6c", 0, 0, 0.376], ["Mn", "3a", 0, 0, 0], ["Ir", "6c", 0, 0, 0.2505]], "relaxed_in": "r²SCAN", "starting_structure": "a calculated one from the Alexandria database"}, "values": {"mean_charges_e": {"Hf": 1.54, "Mn": -0.63, "Ir": -2.76}, "mean_basin_volumes_Å3": {"Hf": 14.3, "Mn": 15.3, "Ir": 29.1}}, "ground_state": {"method": "r²SCAN", "program": "our DFT code", "energy_above_hull_meV_per_atom": 58, "magnetic_order": "none"}, "run_times": {"this_property": ["Our DFT code, r²SCAN single point with Bader charges (7 atoms, 864 k-points): 34 s on 4 vCPUs (AMD EPYC)."]}}